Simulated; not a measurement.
{"formula": "Na2NpO3", "space_group": "C2/m", "property": "Mössbauer parameters", "of": {"nucleus": "237Np"}, "method": {"name": "r²SCAN", "program": "dft", "known_error": "In our tests its isomer shifts missed 6 measured ones by 6 mm/s on average, of a range of 92."}, "notes": ["The parameters are for atoms at rest. They are calculated with harder PAW data than usual. Velocities are for the γ ray of 59.54 keV. They are calculated without the U, on the structure and in the magnetic order that r²SCAN+U gave. The coupling is eQVzz, for the ground level's tabulated quadrupole moment Q of +3886 mb (Stone, IAEA, INDC(NDS)-0833, 2021).", "The isomer shift is against NpAl₂, from the density at the nucleus by a straight line that is fitted to the measured shifts of 6 sites. So few sites, of which only one is in a metal, make the known error itself unsure. The one of Np(VI) was missed by 16 mm/s when it was left out of the fit. We haven't compared this nucleus's calculated couplings with measured ones.", "Spin–orbit coupling is left out, which can move the gradients at and beside Np. In our tests it moved some heavy elements' by next to nothing, and Bi's in Bi₂Se₃ by over half.", "The gradients are those of the magnetic state, whose order, uneven filling of the orbitals or slight distortion can give a site a gradient or an asymmetry that the structure's symmetry forbids.", "The remaining notes are on the crystal's structure and ground state.", "The ground state's moments on neptunium are the spins alone, without the orbital moments that spin–orbit coupling brings. The real moments on neptunium, and their order, may be quite different, or they may vanish.", "With spin–orbit coupling a gap in r²SCAN+U is usually too narrow, so it needn't be nearer the real one than the gap without.", "r²SCAN+U can choose the wrong magnetic order, or give one to a crystal that really has none."], "caution": "The crystal's structure or ground state is in some doubt; see the notes after the results.", "structure": {"cell": {"a": 6.002, "b": 10.352, "c": 5.863, "beta": 110.34}, "sites": [["Na", "2a", 0, 0, 0], ["Na", "2d", 0, 0.5, 0.5], ["Na", "4g", 0, 0.3432, 0], ["Np", "4h", 0, 0.1672, 0.5], ["O", "4i", 0.2123, 0, 0.7237], ["O", "8j", 0.2439, 0.1816, 0.2819]], "relaxed_in": "r²SCAN+U (U = 1 eV on Np)", "starting_structure": "a calculated one from the Alexandria database"}, "values": {"sites": {"Np": {"isomer_shift_mm_per_s": -9, "quadrupole_coupling_mm_per_s": null}}}, "ground_state": {"method": "r²SCAN+U", "program": "dft", "energy_above_hull_meV_per_atom": 0, "magnetic_order": "ferromagnetic", "kind_of_order_is_decided_in_this_method": false}, "notes_on_the_results": {"notes": ["At Np the calculation gives a quadrupole coupling eQVzz of +47.56 mm/s, from Vzz = +24.3 at 58° to its shortest bond (to O) and η = 0.14, with Vzz in 10²¹ V/m².", "No quadrupole coupling is given as a value, since the f shell may be partly filled, and this calculation can't be relied on for which of its orbitals are filled.", "No hyperfine field is given, since at Np it usually comes mostly from the 5f electrons' orbital moment, which needs spin–orbit coupling.", "The remaining notes are on the crystal's structure and ground state.", "The magnetic order is undecided, since the lowest states are too close to rank with confidence.", "The electrons with a U may settle in several states, and this is the lowest that a search found in this cell."]}, "run_times": {"this_property": ["r²SCAN single point (12 atoms, 4×4×4 k-mesh, spin-polarised): 50 s on 4 vCPUs (Intel Xeon).", "r²SCAN single point (12 atoms, 240 k-points, spin-polarised): 18 s on 16 vCPUs (AMD EPYC).", "r²SCAN single point with electric field gradients (12 atoms, 240 k-points, spin-polarised, 800 eV cutoff): 44 s on 16 vCPUs (Intel Xeon).", "Together these used 20 vCPU-minutes."]}}